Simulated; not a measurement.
{"formula": "Ba3ScSb3", "space_group": "P2_1/c", "property": "electric field gradients and quadrupole couplings", "method": {"name": "r²SCAN+rVV10", "program": "dft", "known_error": "In our tests on 74 crystals, 83 quadrupole couplings of various elements lay typically 10% from the measured ones, and within 25% four times in five, though small ones can be far off."}, "notes": ["The gradients are for atoms at rest. Vzz is the tensor's principal value of largest size. A coupling is the size of eQVzz/h, for the isotope's tabulated quadrupole moment Q (Stone, IAEA, INDC(NDS)-0833, 2021). A site's number counts its element's sites in the structure's order.", "Spin–orbit coupling is left out, which can move the gradients at and beside Sb. In our tests it moved some heavy elements' by next to nothing, and Bi's in Bi₂Se₃ by over half.", "The remaining notes are on the crystal's structure and ground state.", "The gap in r²SCAN+rVV10 is typically 20 to 30% too narrow, by our tests."], "structure": {"cell": {"a": 9.746, "b": 8.628, "c": 13.705, "beta": 99.29}, "sites": [["Ba", "4e", 0.0961, 0.2357, 0.0835], ["Ba", "4e", 0.2156, 0.7381, 0.2232], ["Ba", "4e", 0.4028, 0.178, 0.8808], ["Sc", "4e", 0.3234, 0.5806, 0.9616], ["Sb", "4e", 0.1054, 0.074, 0.3415], ["Sb", "4e", 0.2462, 0.6113, 0.4932], ["Sb", "4e", 0.4367, 0.0774, 0.6385]], "relaxed_in": "r²SCAN+rVV10", "starting_structure": "a calculated one from the Alexandria database"}, "values": {"sites": {"Ba1": {"Vzz_1e21_V_per_m2": -3.14, "asymmetry": 0.48, "isotope": "137Ba", "quadrupole_coupling_size_MHz": 17.9, "highest_NQR_line_MHz": 9.29}, "Ba2": {"Vzz_1e21_V_per_m2": -5.09, "asymmetry": 0.42, "isotope": "137Ba", "quadrupole_coupling_size_MHz": 29.0, "highest_NQR_line_MHz": 14.9}, "Ba3": {"Vzz_1e21_V_per_m2": 4.59, "asymmetry": 0.28, "isotope": "137Ba", "quadrupole_coupling_size_MHz": 26.2, "highest_NQR_line_MHz": 13.3}, "Sc": {"Vzz_1e21_V_per_m2": 2.32, "asymmetry": 0.19, "isotope": "45Sc", "quadrupole_coupling_size_MHz": 12.3, "highest_NQR_line_MHz": 2.63}, "Sb1": {"Vzz_1e21_V_per_m2": -9.98, "asymmetry": 0.09, "Vzz_axis": "towards a neighbouring Sc", "isotope": "121Sb", "quadrupole_coupling_size_MHz": 131, "highest_NQR_line_MHz": 39.2}, "Sb2": {"Vzz_1e21_V_per_m2": -6.24, "asymmetry": 0.7, "Vzz_axis": "along b", "isotope": "121Sb", "quadrupole_coupling_size_MHz": 82.0, "highest_NQR_line_MHz": 22.8}, "Sb3": {"Vzz_1e21_V_per_m2": 9.59, "asymmetry": 0.61, "Vzz_axis": "at 88° to its shortest bond (to Sc)", "isotope": "121Sb", "quadrupole_coupling_size_MHz": 126, "highest_NQR_line_MHz": 35.5}}}, "ground_state": {"method": "r²SCAN+rVV10", "program": "dft", "energy_above_hull_meV_per_atom": 0, "magnetic_order": "none"}, "notes_on_the_results": {"notes": ["By Löwdin's projections, Sb1's p orbital along the axis of Vzz holds 1.37 electrons, and the two across it 1.35 each on average; Sb2's p orbital along the axis of Vzz holds 1.37 electrons, and the two across it 1.35 each on average; Sb3's p orbital along the axis of Vzz holds 1.34 electrons, and the two across it 1.38 each on average. These counts move charge from anions to cations, so they compare only between sites with like neighbours, and to about 0.03 electron. In our tests an imbalance of under 0.2 electron followed the gradient poorly."]}, "run_times": {"this_property": ["r²SCAN+rVV10 single point with electric field gradients (28 atoms, 36 k-points): 32 s on 16 vCPUs (AMD EPYC).", "r²SCAN+rVV10 single point (28 atoms, 36 k-points): 47 s on 16 vCPUs (AMD EPYC).", "Together these used 21 vCPU-minutes."]}}